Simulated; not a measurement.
{"formula": "BaHgSe2", "space_group": "Pmc2_1", "property": "an insulator's quasiparticle gap, as photoemission measures it", "method": {"name": "a repeat of G₀W₀, starting from the crystal as relaxed in r²SCAN+rVV10", "program": "VASP 6.6.1", "settings": {"start": "r²SCAN"}, "as_run": ["G₀W₀ was repeated only on a coarser k-mesh and with the smaller bases, with no estimate of the repeat's own error. The corrections for finer meshes and for the largest basis are our DFT code's in both results, and are unchecked."], "by_quantity": ["band gap, least direct gap: G₀W₀ from r²SCAN"], "the_first_calculation_in_general": "One step of many-body perturbation theory corrects a starting functional's band edges for screened exchange and correlation. Excitons, phonons and spin–orbit coupling, which usually lower absorption edges, are left out. Started from r²SCAN it averaged 0.1 eV above 24 simple solids' measured gaps, and started from HSE06 0.3, scattering by 0.2. From r²SCAN, shallow filled d levels left gaps too narrow, by 1.4 eV in CuCl and 0.5 in ZnO, probably partly because our basis is incomplete. Our DFT code calculates the quasiparticle levels. Our own scripts extrapolate them in plane waves and k-points, interpolate the corrections onto the crystal's denser bands, and for heavy atoms may estimate spin–orbit coupling from its effect in r²SCAN."}, "caution": "Some of these results are doubtful; see the notes after them.", "structure": {"cell": {"a": 4.374, "b": 14.906, "c": 7.608}, "sites": [["Ba", "2a", 0, 0.1012, 0], ["Ba", "2a", 0, 0.3916, 0.3201], ["Hg", "2b", 0.5, 0.1433, 0.5066], ["Hg", "2b", 0.5, 0.3515, 0.8395], ["Se", "2a", 0, 0.2263, 0.621], ["Se", "2b", 0.5, 0.0164, 0.2755], ["Se", "2b", 0.5, 0.2603, 0.1116], ["Se", "2b", 0.5, 0.4701, 0.6113]], "relaxed_in": "r²SCAN+rVV10", "starting_structure": "a measured one from the Crystallography Open Database"}, "values": {"band_gap_by_G₀W₀_from_r²SCAN_in_eV": 1.93, "least_direct_gap_by_G₀W₀_from_r²SCAN_in_eV": 1.98, "excess_of_the_least_direct_gap_over_the_band_gap_by_G₀W₀_from_r²SCAN_in_eV": 0.04}, "notes_on_the_results": {"notes": ["VASP repeated G₀W₀ from r²SCAN on the ground state's structure, with its own PAW files, on 2 k-points. A band edge lies off that mesh, so the two codes are taken to differ there as they do on it. VASP also repeated the runs that extrapolate the basis, up to a cutoff of 165 eV in the screening, on a coarse mesh. The corrections for finer meshes and higher cutoffs are our DFT code's.", "Band gap by G₀W₀: 1.93 eV with VASP's runs in place of those of our DFT code, against 1.87 from our DFT code alone. The least direct gap is 1.98 eV, against 1.91.", "G₀W₀ was repeated only on a coarser k-mesh and with the smaller bases, with no estimate of the repeat's own error. The corrections for finer meshes and for the largest basis are our DFT code's in both results, and are unchecked."]}, "run_times": {"this_calculation": ["VASP, G₀W₀@r²SCAN quasiparticle energies with their ground state, 2 runs (16 atoms, 2 k-points): 21 min (1,280 bands, 100 eV screening cutoff) and 22 min (1,376 bands, 105 eV screening cutoff) on 16 vCPUs (Intel Xeon).", "VASP, G₀W₀@r²SCAN quasiparticle energies with their ground state (16 atoms, 2 k-points, 2,520 bands, 165 eV screening cutoff): 36 min on 60 vCPUs (Intel Xeon).", "Together these used 48 vCPU-hours."]}}